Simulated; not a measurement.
{"property": "capture of carriers at a defect's level", "host": "tetragonal SrTiO₃", "formula": "SrTiO3", "space_group": "I4/mcm", "defect": "Re on a site of Ti", "symbol": "Re_Ti", "level": "(+2/+1)", "series": ["Capture at the levels of Re_Ti in tetragonal SrTiO₃", "Capture at the (+2/+1) level of Re_Ti in tetragonal SrTiO₃, alone and with a neighbouring defect", "Capture at the (+2/+1) level of defects on a site of Ti in tetragonal SrTiO₃", "Capture at the (+2/+1) level of Re on a cation's site, in several hosts"], "method": "Every value is calculated by DFT, and not measured, in our plane-wave PAW DFT code. Each is under its method's name: the screened hybrid HSE06; DD-r²SCAN, which is r²SCAN with a share of 1/ε∞ = 0.177 of unscreened exact exchange; the middle-range hybrid HISS; or plain r²SCAN, whose gap is too narrow. The cell has 130 sites, on r²SCAN's lattice, with one mean-value k-point and smooth cutoffs centred on 510 eV (HSE06 and HISS) and 540 eV (DD-r²SCAN and r²SCAN). Each charge's start came from a search of many sites, shapes and spins in r²SCAN and HSE06. HSE06 relaxed those starts. To find two states that a downhill path joins, one charge's structure is then given the other charge and relaxed. Each method relaxed both states at those spins, and followed each along the line through the minima, with closed shells kept unpolarised. Lower electronic states were searched for at both minima's structures, and not at the other points. The points take a looser SCF tolerance than the default, which moved a test's energy by under 0.2 meV. Where the carrier leaves its orbital on the defect, the difference of the two curves is extended as a straight line. Levels have Kumagai and Oba's correction (Phys. Rev. B 89, 195205), and count from that method's own band edges. The ions beyond the cell are added, as a second vibration that a point charge displaces, to the relaxation energies, Huang–Rhys factors, light, barriers and cross-sections. Cross-sections follow Alkauskas, Yan and Van de Walle (Phys. Rev. B 90, 075202), on each method's anharmonic curves. All take HSE06's electron–phonon coupling with the bands within 26 meV of the edge, uncorrected for the cell's charge, and a point charge's Sommerfeld factor at HSE06's harmonic mean mass. That analysis is by our own code. There is no spin–orbit coupling, dispersion term, vibrational entropy or narrowing of the gap by vibrations.", "lab_check": {"result": "This kind missed most of the marks that were set before it was compared with measurements. Only its levels passed. The figures are HSE06's, mostly for Si, Ge and GaN, and no gate oxide or silicon nitride was checked.", "levels": "Passed in HSE06 and DD-r²SCAN, and missed in the other two. 55 of 57 were found, and missed by 0.13 eV on average (10% of the gap), and by up to 0.67. DD-r²SCAN's missed by 0.13, HISS's by 0.18 and r²SCAN's by 0.28. Differences within a host missed by 0.14 eV, which is 90% of their mean size, though those over 0.2 eV had the right sign in 93% of pairs. The only three in oxides (Ga₂O₃ and ZnO) were all about 0.4 eV too shallow (34 to 71% of their depth). HSE06's gaps of GaN and AlN are 8% too narrow, and the other hybrids' 5 to 16% too wide. Oxides' gaps may be further off.", "relaxation_energies": "Missed. 20 were too large by 0.17 eV on average (53% of the measured mean), as an offset and not a factor, and the other hybrids' were larger still. In GaN about 0.07 eV of that comes from how the measured ones are defined. Changes within a host were good to 28%, and those over 0.1 eV had the right sign in 96% of pairs. Ten phonon energies were 37% too low, largely as they leave out the ions beyond the cell.", "light": "Missed. All 16 energies were too low, by 0.45 eV on average (17%; DD-r²SCAN's missed by 12% and HISS's by 11%) and by up to 1.3 in ZnO, though changes over 0.2 eV within a host all had the right sign. Ten widths in GaN were within 11% on average, but their order was unreliable.", "cross_sections": "Missed badly. 30 of 44 got a value. The 16 that release under three times their relaxation energy were off by a median factor of 10, and by up to 10⁵. The other 14 were off by a median factor of about 6,000, and by up to 10¹⁰ or more, nearly all too low, as were all 7 at attractive centres.", "barriers": "Missed. The cross-sections' own had a value for only 11, which missed by 0.02 eV on average, or as much as their size. Of the 16 classical barriers on the curves, 8 were under 0.1 eV, and the rest were 0.12 to 2.3 eV. So a high barrier or a small cross-section here doesn't show that the real capture is slow."}, "known_error": "A random sample, of 69 levels of 25 defects, was repeated in HSE06 in a cell about twice as large, at one k-point. In gaps over 2 eV the levels moved by 0.3% of the gap on average, the relaxation energies by 1.5% of their mean and the barriers by 5% of theirs. In narrower gaps those were 1.3%, 7% and 27%, the last mostly in a few cases. Cross-sections typically moved under twofold, but at worst by over 10⁵ (in Ge). By the later, fuller set of those repeats, about one in nine distances between the minima, and one in seven Huang–Rhys factors, moved by 10% or more. Searching 26 crossings in all coordinates changed their barriers by about 20% of their mean, and lowered 5 by over 0.1 eV. In a small cell, VASP's HSE06 repeated 172 sums of the two relaxation energies to 0.3% of their mean in the wider gaps, and to 0.5% in the narrower. In one more it ended in another electronic state, and was 55% higher. A barrier that rests on an extended curve is rough. Searching 47 defects again, with three times the random moves, found a state that was over 0.1 eV lower at 5 of their 154 stable charges (3%), all in oxides.", "definitions": "Q is the mass-weighted distance along the straight line from the higher charge's minimum (x = 0) to the lower's (x = 1). A charge's relaxation energy is its energy at the other's structure above its own minimum. Its phonon energy is from the cell's curvature along Q about that minimum, and its Huang–Rhys factor counts the phonons in its relaxation. A barrier on the curves is the least classical energy at which the two states meet, with the carrier at its band's edge. Tunnelling or a crossing off the line can make a real activation energy far lower, and a repulsive centre's field adds to it. Marcus's is (released − λ)²/4λ, for the mean relaxation energy λ, where the two are within twofold. A capture is inverted if it releases more than the final charge's relaxation energy. Light's energies are vertical ones, between the level and that band's edge. They're given where they lie in the gap and both charges keep the carrier on the defect, and don't show that it glows. A width is at half height, for a Gaussian. It takes one vibration along the line for all those in the cell, and so is narrower than they would give wherever soft and stiff ones both take part. A cross-section is for direct capture by many phonons alone, into one final structure, and is the coefficient over √(3kT/m), with the density-of-states mass. It leaves out capture through excited or hydrogen-like states, other vibrations, Auger capture and light, so a real one can be far larger. The carrier is taken to be in its band, though many oxides trap holes by themselves. A host's atom between the sites, with an empty site beside it, has sometimes just swung aside by about 1 Å, with its bonds whole. A small v is a vacancy.", "notes_with_values_in_HSE06_unless_they_name_another_method": ["This host has a very soft polar vibration, so its values depend more than most on the cell and the lattice.", "Some of these results are doubtful; see the notes after them."], "band_gap_eV": {"HSE06": 3.35, "DD-r²SCAN": 3.75, "HISS": 4.06, "r²SCAN": 2.3}, "level_above_valence_band_eV": {"HSE06": 2.33, "DD-r²SCAN": 2.45, "HISS": 2.6, "r²SCAN": 1.77}, "distance_between_the_minima_u½Å": {"HSE06": 1.55, "DD-r²SCAN": 2.34, "HISS": 1.49, "r²SCAN": 1.36}, "longest_move_of_an_atom_Å": {"HSE06": 0.09, "DD-r²SCAN": 0.11, "HISS": 0.09, "r²SCAN": 0.07}, "part_of_each_relaxation_energy_from_ions_beyond_the_cell_eV": 0.31, "states": [{"charge": 2, "net_spin_μB": 1, "structure_in_HSE06": "One Re lies on a 6-fold site of Ti, with 6 O at 1.84 to 1.95 Å.", "relaxation_energy_eV": {"HSE06": 0.94, "DD-r²SCAN": 0.94, "HISS": 1.06, "r²SCAN": 0.74}, "phonon_energy_meV": {"HSE06": 47, "DD-r²SCAN": 31, "HISS": 54, "r²SCAN": 46}, "Huang_Rhys_factor": {"HSE06": 17.0, "DD-r²SCAN": 23.0, "HISS": 17.0, "r²SCAN": 13.0}}, {"charge": 1, "net_spin_μB": 2, "structure_in_HSE06": "One Re lies on a 6-fold site of Ti, with 6 O at 1.91 to 2.00 Å.", "relaxation_energy_eV": {"HSE06": 0.91, "DD-r²SCAN": 0.93, "HISS": 1.05, "r²SCAN": 0.68}, "phonon_energy_meV": {"HSE06": 47, "DD-r²SCAN": 32, "HISS": 53, "r²SCAN": 44}, "Huang_Rhys_factor": {"HSE06": 16.0, "DD-r²SCAN": 23.0, "HISS": 17.0, "r²SCAN": 12.0}}], "electron_capture": {"reaction": "Re_Ti(+2) + e⁻ → Re_Ti(+1)", "centre": "attractive", "energy_released_eV": {"HSE06": 1.02, "DD-r²SCAN": 1.3, "HISS": 1.46, "r²SCAN": 0.53}, "barrier_rests_on_an_extended_curve_in": "HSE06, DD-r²SCAN, HISS and r²SCAN", "barrier_on_the_curves_eV": {"HSE06": 0.0, "DD-r²SCAN": 0.04, "HISS": 0.04, "r²SCAN": 0.01}, "Marcus's_barrier_eV": {"HSE06": 0.0, "DD-r²SCAN": 0.04, "HISS": 0.04, "r²SCAN": 0.01}, "emitted_light_eV": {"HSE06": 0.11, "DD-r²SCAN": 0.37, "HISS": 0.4}, "absorbed_light_that_frees_the_carrier_eV": {"HSE06": 1.96, "DD-r²SCAN": 2.24, "HISS": 2.52, "r²SCAN": 1.28}, "doubts_on_the_cross_section": "The coupling was taken at a minimum beyond the stretch over which the curves follow one orbital, so it may be another orbital's.", "direct_multiphonon_cross_section_at_300_K_cm²": {"HSE06": 1.3e-14, "DD-r²SCAN": 1.4e-14, "HISS": 5.2e-15, "r²SCAN": 8.3e-15}, "its_range_among_the_hybrids_in_decades": 0.4, "in_HSE06": {"coupling_eV_per_u½Å": 0.044, "coupling_taken_at": "Re_Ti(+1)", "Sommerfeld_factor_at_300_K": 1.4, "coefficient_at_300_K_cm³_per_s": 1.5e-07, "cross_section_cm²": {"150 K": 2.3e-14, "450 K": 9.5e-15}, "its_activation_energy_near_300_K_eV": -0.02}}, "hole_capture": {"reaction": "Re_Ti(+1) + h⁺ → Re_Ti(+2)", "centre": "repulsive", "energy_released_eV": {"HSE06": 2.33, "DD-r²SCAN": 2.45, "HISS": 2.6, "r²SCAN": 1.77}, "barrier_rests_on_an_extended_curve_in": "HSE06, DD-r²SCAN, HISS and r²SCAN", "Marcus's_barrier_eV": {"HSE06": 0.53, "DD-r²SCAN": 0.62, "HISS": 0.56, "r²SCAN": 0.39}, "emitted_light_eV": {"HSE06": 1.39, "DD-r²SCAN": 1.51, "HISS": 1.54, "r²SCAN": 1.02}, "its_width_at_0_K_eV": {"HISS": 0.61, "r²SCAN": 0.49}, "absorbed_light_that_frees_the_carrier_eV": {"HSE06": 3.24, "DD-r²SCAN": 3.38, "HISS": 3.65}, "doubts_on_the_cross_section": "The coupling was taken at a minimum beyond the stretch over which the curves follow one orbital, so it may be another orbital's. The coupling is that of one of several orbitals of nearly the same energy, so the carrier's own may differ.", "direct_multiphonon_cross_section_at_300_K_cm²": {"HSE06": 1.6e-20, "DD-r²SCAN": 3e-21, "HISS": 5.7e-21, "r²SCAN": 1.8e-19}, "its_range_among_the_hybrids_in_decades": 0.7, "in_HSE06": {"coupling_eV_per_u½Å": 0.0063, "coupling_taken_at": "Re_Ti(+2)", "Sommerfeld_factor_at_300_K": 0.77, "coefficient_at_300_K_cm³_per_s": 1.1e-13, "cross_section_cm²": {"150 K": 6.9e-21, "450 K": 5.5e-20}, "its_activation_energy_near_300_K_eV": 0.06}}, "agreement_between_methods": {"the_level_lies": {"in the gap's upper half": "HSE06, DD-r²SCAN, HISS and r²SCAN"}, "the_lower_barrier_on_the_curves_is": {"the electron's": "HSE06, DD-r²SCAN, HISS and r²SCAN"}, "the_electron's_capture_is": {"inverted": "HSE06, DD-r²SCAN and HISS", "not inverted": "r²SCAN"}, "the_hole's_capture_is": {"inverted": "HSE06, DD-r²SCAN, HISS and r²SCAN"}, "range_of_λ_among_the_hybrids_as_percent_of_its_mean": 13}, "atoms_in_HSE06": {"orbital_that_takes_the_carrier": "By Löwdin's projections at x = 0.5 and one k-point, which can make like atoms differ, it has 52% on Re1 (mostly d), 10% on O1 (mostly p), 9% on O2 (mostly p) and 7% on O3 (mostly p), and 2% on the half of the atoms that is furthest from the defect.", "bonds_and_near_distances_that_change_most_Å_from_+2_to_+1": ["Ti3–O2 2.168 → 2.031", "O3–Ti2 2.098 → 1.974", "Ti4–O1 2.189 → 2.071", "Ti1–O6 2.004 → 1.909", "O2–Re1 1.844 → 1.929", "O1–Re1 1.836 → 1.911"], "columns": "atom | place at x = 0, in Å from the defect's middle | move to x = 1, in Å | moments at x = 0 and 1, in μB | Bader charges likewise", "nearest_atoms": ["Re1 | 0.00 0.00 0.00 | 0.00 0.00 0.00 | 0.65 1.32 | 2.94 2.65", "O1 | -1.32 1.27 -0.07 | -0.06 0.04 0.01 | -0.01 0.07 | -1.22 -1.29", "O2 | 1.36 -1.24 0.01 | 0.07 -0.05 0.02 | -0.01 0.06 | -1.23 -1.30", "O3 | 0.02 0.07 1.91 | 0.00 0.01 0.07 | 0.08 0.09 | -1.27 -1.31", "O4 | -1.30 -1.40 0.04 | 0.02 -0.01 0.01 | 0.07 0.07 | -1.27 -1.29", "O5 | 1.33 1.41 -0.07 | -0.01 -0.01 -0.01 | 0.06 0.06 | -1.29 -1.30", "O6 | 0.00 -0.07 -1.95 | -0.01 -0.01 -0.05 | 0.06 0.07 | -1.29 -1.30", "Sr1 | 2.77 0.01 -1.98 | 0.00 -0.02 0.02 | 0.00 0.01 | 1.65 1.64", "Sr2 | -0.03 -2.81 -1.96 | 0.01 0.01 0.01 | 0.00 0.01 | 1.65 1.64", "Sr3 | -0.02 2.81 -1.97 | -0.01 -0.01 0.02 | 0.00 0.01 | 1.65 1.64", "Sr4 | 2.77 0.01 2.04 | -0.02 -0.01 -0.02 | 0.00 0.01 | 1.65 1.64", "Sr5 | -2.83 -0.01 -1.98 | 0.01 0.01 0.03 | 0.00 0.01 | 1.65 1.64", "Sr6 | -0.02 2.80 2.02 | -0.01 -0.02 -0.02 | 0.00 0.01 | 1.65 1.64", "Sr7 | -0.03 -2.80 2.02 | 0.00 0.02 -0.01 | 0.00 0.01 | 1.65 1.64", "Ti1 | -0.05 0.01 -3.95 | 0.00 0.01 0.05 | 0.01 0.03 | 2.42 2.41", "Ti2 | -0.06 -0.01 4.00 | -0.01 0.01 -0.05 | 0.01 0.02 | 2.40 2.41", "Ti3 | 2.81 -2.86 0.05 | -0.04 0.04 0.00 | 0.00 0.01 | 2.39 2.41", "Ti4 | -2.87 2.82 0.03 | 0.03 -0.03 0.02 | 0.00 0.01 | 2.39 2.40"]}, "curves_in_HSE06": {"columns": "x | Q in u½Å | the cell's energy in eV above its own minimum, of Re_Ti(+2) | of Re_Ti(+1). Brackets mark a point that the curve leaves out, as one charge's electrons are changing their state there or before it, and a dash one that wasn't obtained.", "points": ["-1.90 | -2.95 | 2.612 | –", "-1.42 | -2.20 | 1.414 | –", "-0.95 | -1.47 | 0.611 | (1.839)", "-0.47 | -0.73 | 0.145 | (1.138)", "0.00 | 0.00 | 0.000 | (0.602)", "0.25 | 0.39 | 0.040 | 0.346", "0.50 | 0.78 | 0.160 | 0.155", "0.75 | 1.17 | 0.358 | 0.039", "1.00 | 1.55 | (0.629) | 0.000", "1.47 | 2.29 | (1.197) | 0.145", "1.96 | 3.04 | – | 0.612", "2.43 | 3.78 | – | 1.418", "2.91 | 4.52 | – | 2.625"]}, "host_crystal": {"primitive_cell_Å": ["-5.5178 0.0000 0.0000", "0.0000 -5.5178 0.0000", "2.7589 2.7589 3.9129"], "supercell_matrix": [[-2, 1, 0], [-1, -1, 1], [2, 1, 3]], "nearest_image_Å": 12.3, "means_over_directions_in_r²SCAN": {"optical_permittivity": 5.65, "static_permittivity": 335.0, "mean_longitudinal_optical_phonon_meV": 91}, "masses_of_one_band_and_valley_in_HSE06": {"electron": {"density_of_states": 1.0, "harmonic_mean": 0.59}, "hole": {"density_of_states": 3.2, "harmonic_mean": 1.2}}}, "notes_on_the_results": {"notes_with_values_in_HSE06_unless_they_name_another_method": ["In HSE06, DD-r²SCAN and r²SCAN the carrier changes its orbital on the defect between the minima. The curves keep to one orbital, so barriers beyond that change are less sure.", "In the search for starts, HSE06's perfect cell of this host gained energy by distorting, and a defect's two charges may take unequal parts of that gain."]}, "run_times": ["HSE06 relaxation and search for lower electronic states in our DFT code, 3 runs (130 atoms): 31 to 37 s each on one H100.", "HSE06 in our DFT code: both charges' relaxations, the points of both curves, and the searches for lower electronic states (130 atoms): 371 s on one H100.", "HSE06 relaxation of the perfect supercell, and band edges in the primitive cell, in our DFT code (130 atoms): 22 s on one H100.", "HSE06 electron–phonon couplings with the band edges in our DFT code (130 atoms): 154 s on one H100.", "DD-r²SCAN in our DFT code: both charges' relaxations, the points of both curves, and the searches for lower electronic states (130 atoms): 385 s on one H100.", "DD-r²SCAN relaxation of the perfect supercell, and band edges in the primitive cell, in our DFT code (130 atoms): 32 s on one H100.", "HISS in our DFT code: both charges' relaxations, the points of both curves, and the searches for lower electronic states (130 atoms): 328 s on one H100.", "HISS relaxation of the perfect supercell, and band edges in the primitive cell, in our DFT code (130 atoms): 38 s on one H100.", "r²SCAN in our DFT code: both charges' relaxations, the points of both curves, and the searches for lower electronic states (130 atoms): 1,087 s on 32 vCPUs (AMD EPYC 9755).", "r²SCAN relaxation of the perfect supercell, and band edges in the primitive cell, in our DFT code (130 atoms): 18 s on 32 vCPUs (Intel Xeon)."]}